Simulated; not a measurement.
{"series": "Responses to fields and strains: ZrO2 with 2 Mg on cation sites and 2 anion vacancies, in a cell of 32 formula units, as a (001) film", "what_changes": "the strain", "about": "These values are gathered from the members' own records, and the series may have further members that aren't given here. A pair of members is compared in the methods that have both. The methods disagree on it if two put it in opposite orders, each by more than any stated margin, and it's otherwise too close to tell if one is within that margin. Signs are counted likewise. A percentage is null where the mean size is within the margin. Agreement between methods doesn't show that they're right.", "quantities": [{"quantity": "the polar phase's static permittivity normal to the film", "methods_and_checks": ["DFT, for one domain at 0 K, from structures that the learned potential PET-MAD proposed. Each functional has its own relaxations. Against measurements, the static permittivity of stress-free cells in r²SCAN+rVV10 had errors of −31 to +145% (8 values) in HfO2 and its alloys and −11 to +27% (6 values) in ZrO2 and its alloys."], "members": [{"member": "-2%", "note": "No value in r²SCAN+rVV10. It distorted past our own limits for counting it as that phase, or changed its variant."}, {"member": "0%", "note": "In r²SCAN+rVV10 the polar cell lies 27% of the way from the pure phase to the tetragonal phase, so its piezoelectric constants can be far from an undistorted one's. The polar phase's ions don't respond linearly to fields of ±1 MV/cm in r²SCAN+rVV10, so its linear values may hold only for much smaller ones.", "r²SCAN+rVV10": 51.5, "r²SCAN": 43.8, "PBEsol": 42.7}, {"member": "2%", "note": "In r²SCAN the polar cell lies 26% of the way from the pure phase to the tetragonal phase, so its piezoelectric constants can be far from an undistorted one's. The polar phase's ions don't respond linearly to fields of ±1 MV/cm in r²SCAN+rVV10, so its linear values may hold only for much smaller ones.", "r²SCAN+rVV10": 38.8, "r²SCAN": 48.3, "PBEsol": 35.6}], "agreement": {"margin": 0.4, "all methods": {"on_each_member's_sign": {"agree": 2, "disagree": 0}, "on_each_pair's_order": {"agree": 0, "disagree": 1}}, "r²SCAN against r²SCAN+rVV10": {"on_each_member's_sign": {"agree": 2, "disagree": 0}, "on_each_pair's_order": {"agree": 0, "disagree": 1}, "mean_difference": 0.9, "mean_absolute_difference_as_percent_of_the_mean_size": 19.0, "mean_absolute_difference_in_changes_between_members_as_percent_of_their_mean_size": 135.4}, "PBEsol against r²SCAN+rVV10": {"on_each_member's_sign": {"agree": 2, "disagree": 0}, "on_each_pair's_order": {"agree": 1, "disagree": 0}, "mean_difference": -6.0, "mean_absolute_difference_as_percent_of_the_mean_size": 13.3, "mean_absolute_difference_in_changes_between_members_as_percent_of_their_mean_size": 44.1}}}, {"quantity": "the polar phase's e33, in C/m²", "methods_and_checks": ["DFT, for one domain at 0 K, from structures that the learned potential PET-MAD proposed. Each functional has its own relaxations. Signs are for an axis along the polarisation, as counted from the fluorite structure. This quantity wasn't checked against measurements in HfO2 or ZrO2."], "members": [{"member": "-2%", "note": "No value in r²SCAN+rVV10. It distorted past our own limits for counting it as that phase, or changed its variant."}, {"member": "0%", "note": "In r²SCAN+rVV10 the polar cell lies 27% of the way from the pure phase to the tetragonal phase, so its piezoelectric constants can be far from an undistorted one's. The polar phase's ions don't respond linearly to fields of ±1 MV/cm in r²SCAN+rVV10, so its linear values may hold only for much smaller ones.", "r²SCAN": -0.22, "PBEsol": -0.38}, {"member": "2%", "note": "In r²SCAN the polar cell lies 26% of the way from the pure phase to the tetragonal phase, so its piezoelectric constants can be far from an undistorted one's. The polar phase's ions don't respond linearly to fields of ±1 MV/cm in r²SCAN+rVV10, so its linear values may hold only for much smaller ones.", "r²SCAN": -1.95, "PBEsol": -1.63}]}, {"quantity": "the polar phase's d33 with its plane clamped, in pm/V", "methods_and_checks": ["DFT, for one domain at 0 K, from structures that the learned potential PET-MAD proposed. Each functional has its own relaxations. Signs are for an axis along the polarisation, as counted from the fluorite structure. This quantity wasn't checked against measurements in HfO2 or ZrO2."], "members": [{"member": "-2%", "note": "No value in r²SCAN+rVV10. It distorted past our own limits for counting it as that phase, or changed its variant."}, {"member": "0%", "note": "In r²SCAN+rVV10 the polar cell lies 27% of the way from the pure phase to the tetragonal phase, so its piezoelectric constants can be far from an undistorted one's. The polar phase's ions don't respond linearly to fields of ±1 MV/cm in r²SCAN+rVV10, so its linear values may hold only for much smaller ones.", "r²SCAN": -0.12, "PBEsol": -0.52}, {"member": "2%", "note": "In r²SCAN the polar cell lies 26% of the way from the pure phase to the tetragonal phase, so its piezoelectric constants can be far from an undistorted one's. The polar phase's ions don't respond linearly to fields of ±1 MV/cm in r²SCAN+rVV10, so its linear values may hold only for much smaller ones.", "r²SCAN": -7.08, "PBEsol": -4.99}]}, {"quantity": "the monoclinic phase's static permittivity normal to the film, with its long axis (when stress-free) along the film's normal and its twofold axis in the film's plane", "methods_and_checks": ["DFT, for one domain at 0 K, from structures that the learned potential PET-MAD proposed. Each functional has its own relaxations. Against measurements, the static permittivity of stress-free cells in r²SCAN+rVV10 had errors of −31 to +145% (8 values) in HfO2 and its alloys and −11 to +27% (6 values) in ZrO2 and its alloys."], "members": [{"member": "-2%", "r²SCAN+rVV10": 16.1, "r²SCAN": 16.2, "PBEsol": 16.5}, {"member": "0%", "r²SCAN+rVV10": 16.2, "r²SCAN": 16.6, "PBEsol": 16.8}], "agreement": {"margin": 0.2, "all methods": {"on_each_member's_sign": {"agree": 2, "disagree": 0}, "on_each_pair's_order": {"agree": 0, "disagree": 0, "too_close_to_tell": 1}}, "r²SCAN against r²SCAN+rVV10": {"on_each_member's_sign": {"agree": 2, "disagree": 0}, "on_each_pair's_order": {"agree": 0, "disagree": 0, "too_close_to_tell": 1}, "mean_difference": 0.25, "mean_absolute_difference_as_percent_of_the_mean_size": 1.5, "mean_absolute_difference_in_changes_between_members_as_percent_of_their_mean_size": null}, "PBEsol against r²SCAN+rVV10": {"on_each_member's_sign": {"agree": 2, "disagree": 0}, "on_each_pair's_order": {"agree": 0, "disagree": 0, "too_close_to_tell": 1}, "mean_difference": 0.5, "mean_absolute_difference_as_percent_of_the_mean_size": 3.1, "mean_absolute_difference_in_changes_between_members_as_percent_of_their_mean_size": null}}}, {"quantity": "the tetragonal phase's static permittivity normal to the film, with its fourfold axis in the film's plane", "methods_and_checks": ["DFT, for one domain at 0 K, from structures that the learned potential PET-MAD proposed. Each functional has its own relaxations. Against measurements, the static permittivity of stress-free cells in r²SCAN+rVV10 had errors of −31 to +145% (8 values) in HfO2 and its alloys and −11 to +27% (6 values) in ZrO2 and its alloys."], "members": [{"member": "0%", "note": "In every method the tetragonal cell has distorted with the cell's own period, and only 71% of the Hf and Zr that could have eight bonds keep them. That can halve its permittivity.", "r²SCAN+rVV10": 43.1, "r²SCAN": 43.4, "PBEsol": 44.5}, {"member": "2%", "note": "In r²SCAN+rVV10 the tetragonal cell has distorted with the cell's own period, and only 58% of the Hf and Zr that could have eight bonds keep them. That can halve its permittivity. In r²SCAN+rVV10 the tetragonal cell would deform if it were wholly free, so its permittivity is only that of a held cell. The other methods weren't tested for that. The tetragonal phase's ions don't respond linearly to fields of ±1 MV/cm in r²SCAN+rVV10, so its linear values may hold only for much smaller ones.", "r²SCAN+rVV10": 55.1}]}]}